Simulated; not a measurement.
{"formula": "Ca(SCN)2", "space_group": "C2/c", "property": "point defect", "of": {"defect": "S vacancy"}, "method": {"name": "DD-RSH-CAM supercell at one k-point, with the atoms held where r²SCAN left them after a search in PBEsol, and corrected for its size", "program": "VASP 6.6.1, with our DFT code for the band gap and the permittivities, and pydefect 0.10.1 for the correction", "known_error": "Seven anion vacancies' levels were 0.2 eV from measured ones on average."}, "notes": ["Charges from +2 to 0 were calculated, in a supercell of 56 atoms whose images lie 10.1 Å apart. There, at one mean-value k-point, away from Γ, VASP relaxed four defect structures with PBEsol, and then, with r²SCAN, the best at each charge that the defect held. A relaxation stops, often at its first step in the second functional, once it is predicted to gain under 4 meV more in the first or 8 meV in the second, and that gain is counted. One that runs out of steps may have up to 50 meV left. The size correction (after Kumagai and Oba) uses a static permittivity of 5.7 to 8.6 by axis.", "The remaining notes are on the crystal's structure and ground state.", "The gap in r²SCAN is typically 20 to 30% too narrow, by our tests."], "caution": "Some of these results are doubtful; see the notes after them.", "values": {"host_band_gap_eV": 5.93, "stable_charges": [0], "further_charges_may_be_stable": true, "transition_levels": []}, "structure": {"cell": {"a": 9.754, "b": 6.404, "c": 7.761, "beta": 90.29}, "sites": [["Ca", "4e", 0, 0.0883, 0.25], ["C", "8f", 0.1162, 0.3599, 0.8979], ["N", "8f", 0.0566, 0.2128, 0.95], ["S", "8f", 0.2006, 0.4426, 0.3233]], "relaxed_in": "r²SCAN", "starting_structure": "a measured one from the Crystallography Open Database"}, "ground_state": {"method": "r²SCAN", "program": "our DFT code", "energy_above_hull_meV_per_atom": 193, "magnetic_order": "none"}, "notes_on_the_results": {"notes": ["VASP then ran DD-RSH-CAM on one of the defect's structures and on the perfect cell, with the atoms held. Those are the states that were stable in r²SCAN or might become so, and the hybrid hasn't tested any other charge. The valence-band top is the perfect cell's highest level, moved by r²SCAN's step from its k-point to the true top, and the gap of 5.9 eV is DD-RSH-CAM's by our DFT code. DD-RSH-CAM's share of exact exchange falls from 100% at short range to 28% at long range, which is the inverse of the crystal's electronic permittivity, and is half way between at 0.4 Å.", "The defect is neutral at every Fermi level, with no level found in the gap. No positive state was found to be stable in the gap. No negative state was found to be stable in the gap.", "Counting from the valence-band top, the study from r²SCAN's energies, in HSE06's gap of 4.6 eV, has no level in the gap.", "At a charge of 0, its nearest C (at first 1.62 Å away) moves about 0.05 Å inwards.", "No run was made at a negative charge, since the search stops where PBEsol shows no level of the defect's own for more electrons, so such a state isn't ruled out.", "The study in r²SCAN has these doubts, which the hybrid hasn't tested. With the Fermi level at the conduction-band bottom, N on S's site and a distant vacancy of N together cost 2.8 eV less, so there this vacancy may turn into such a pair."]}, "run_times": {"this_property": ["Our DFT code, r²SCAN DFPT permittivity and Born charges with their ground state (14 atoms, 48 k-points, further k-points of its own for the field's response): 15 s on 4 vCPUs (Intel Xeon 6975P-C).", "Our DFT code, RPA@r²SCAN dielectric matrix at one q-point with its ground state (14 atoms, 3 k-points, 1,011 empty bands, 150 eV screening cutoff): 18 s on 16 vCPUs (Intel Xeon).", "Our DFT code, DD-RSH-CAM single point (14 atoms, 24 k-points): 44 s on 16 vCPUs (Intel Xeon).", "Our DFT code, DD-RSH-CAM's screened stand-in single point with band energies (14 atoms, 24 k-points, bands at 7 k-points): 84 s on 16 vCPUs (Intel Xeon).", "Our DFT code, r²SCAN single point (14 atoms, 48 k-points): 9 s on 4 vCPUs (Intel Xeon Platinum 8488C).", "Our DFT code, HSE06 single point with band energies (14 atoms, 24 k-points, bands at 7 k-points): 73 s on 16 vCPUs (AMD EPYC).", "Our DFT code, r²SCAN single point with band energies (14 atoms, 75 k-points, bands at 4 k-points): 12 s on 4 vCPUs (AMD EPYC).", "Our DFT code, r²SCAN DFPT Γ-point phonons, permittivity and Born charges with their ground state (14 atoms, 48 k-points, further k-points of its own for the field's response): 26 s on 16 vCPUs (AMD EPYC).", "pydefect, finite-size charge corrections, 3 runs: 2 to 3 s each on 4 vCPUs, summing to 7 s.", "Its runs, timed or not, include those on the perfect crystal, and the semilocal search for the defect's structures."]}}